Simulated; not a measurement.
{"formula": "LaYRu2Si4", "space_group": "Pm", "property": "relaxed structure and formation energy", "method": {"name": "r²SCAN", "program": "dft", "known_error": "On alloys and other crystals with few anions or none in our tests, it missed measured formation enthalpies by 0.05 eV per atom and volumes by 1.5% on average. Its competing phases and elements may have used one too. Put on one zero, their energies agreed within 0.13 meV per atom in nine of ten, but about one magnetic run in fifty ended in another state."}, "notes": ["A learned potential took the relaxation's first steps, and DFT finished it. No distortion of lower symmetry was looked for, except any that an order of spins or orbitals brings, so the crystal may be unstable against one.", "The hull is built from a list of measured and predicted phases of these elements, in the same method. Most of those were relaxed by a learned potential and then loosely by DFT, which in a few left the potential's cell as it was.", "In our tests the cohesive energies of 22 transition metals missed by 0.4 eV per atom on average, and a compound carries its elements' errors in proportion.", "The states at the Fermi level are averaged over about 0.1 eV.", "A label such as Ru1 counts that element's sites, in the structure's order.", "Our list of phases has no other structure of this formula, so none was compared."], "structure": {"cell": {"a": 4.469, "b": 4.078, "c": 8.266, "beta": 102.38}, "sites": [["La", "1a", 0, 0, 0], ["Y", "1b", 0.1801, 0.5, 0.4044], ["Ru", "1a", 0.7053, 0, 0.5833], ["Ru", "1b", 0.4697, 0.5, 0.8085], ["Si", "1a", 0.2561, 0, 0.6879], ["Si", "1a", 0.6256, 0, 0.2927], ["Si", "1b", 0.5528, 0.5, 0.1102], ["Si", "1b", 0.9198, 0.5, 0.7013]], "relaxed_in": "r²SCAN", "before_relaxation": {"source": "a calculated one from the Open Quantum Materials Database", "space_group": "Pm", "cell": {"a": 4.491, "b": 4.071, "c": 8.293, "beta": 102.09}, "sites": [["La", "1a", 0, 0, 0], ["Y", "1b", 0.1733, 0.5, 0.4019], ["Ru", "1a", 0.7021, 0, 0.5819], ["Ru", "1b", 0.4652, 0.5, 0.8085], ["Si", "1a", 0.2504, 0, 0.6848], ["Si", "1a", 0.6214, 0, 0.2898], ["Si", "1b", 0.5492, 0.5, 0.1101], ["Si", "1b", 0.9177, 0.5, 0.7031]]}}, "values": {"formation_energy_eV_per_atom": -0.887, "energy_above_hull_meV_per_atom": 3, "cohesive_energy_eV_per_atom": 5.8, "band_gap_eV": 0.0, "states_at_fermi_level_per_eV_per_atom": 0.41, "unenhanced_sommerfeld_coefficient_mJ_per_K2_per_mol_of_atoms": 0.96, "density_g_per_cm3": 6.12, "volume_Å3_per_atom": 18.39, "magnetic_order": "none", "dimensions_of_bonding": 3, "is_polar": true, "nearest_neighbours_Å": {"Ru–Si": 2.35, "Y–Si": 2.93, "La–Si": 3.04}, "neighbours": {"La": "9 Si at 3.04 to 3.28 Å, 5 Ru (2 at 3.27, 1 at 3.41 and 2 at 3.53 Å) and 2 Y at 3.85 Å [1 more Si at 3.75 Å]", "Y": "10 Si at 2.93 to 3.67 Å, 5 Ru (2 at 3.22, 1 at 3.31 and 2 at 3.49 Å) and 2 La at 3.85 Å", "Ru1": "5 Si (2 at 2.35, 2 at 2.37 and 1 at 2.43 Å), 2 Ru at 3.09 Å, 2 Y at 3.22 Å and 1 La at 3.41 Å", "Ru2": "5 Si at 2.37 to 2.44 Å, 2 Ru at 3.09 Å, 4 La (2 at 3.27 and 2 at 3.53 Å) and 1 Y at 3.31 Å", "Si1": "4 Ru (1 at 2.35, 2 at 2.38 and 1 at 2.43 Å), 2 Si at 2.55 Å, 1 La at 3.04 Å and 2 Y at 3.07 Å", "Si2": "1 Ru at 2.35 Å, 2 Si at 2.52 Å, 4 Y (2 at 3.12 and 2 at 3.19 Å) and 2 La at 3.22 and 3.28 Å", "Si3": "1 Ru at 2.44 Å, 2 Si at 2.52 Å, 4 La (2 at 3.12 and 2 at 3.18 Å) and 2 Y at 3.23 and 3.29 Å", "Si4": "4 Ru (3 at 2.37 and 1 at 2.43 Å), 2 Si at 2.55 Å, 1 Y at 2.93 Å and 2 La at 3.16 Å"}, "lowest_mixture_of_other_formulas": [{"formula": "LaRuSi2", "space_group": "P2_1/m", "share_of_atoms": 0.5, "formation_energy_eV_per_atom": -0.882, "structure_is_from": "the Materials Project"}, {"formula": "YRuSi2", "space_group": "P2_1/m", "share_of_atoms": 0.5, "formation_energy_eV_per_atom": -0.899, "structure_is_by_analogy": true}], "energy_above_that_mixture_meV_per_atom": 3}, "notes_on_the_results": {"notes": ["The formation energy is relative to double hcp La, hcp Y (ferromagnetic in r²SCAN, unlike the real metal; the moments lower that metal by about 40 meV per Y atom), hcp Ru and diamond Si.", "The relaxed crystal is itself among the listed phases, one from OQMD.", "No lower state came from starting with parallel or opposed spins."]}, "run_times": {"relaxation_and_ground_state": ["The learned potential PET-MAD, first guess at the structure, which DFT may not use (8 atoms): 27 s on 4 vCPUs (AMD EPYC).", "r²SCAN single point, 7 runs (8 atoms): from 15 s (224 k-points, light settings) to 32 s (224 k-points, spin-polarised, light settings) on 4 vCPUs (AMD EPYC), summing to 2.8 min.", "r²SCAN single point, 5 runs: from 14 s (8 atoms, 600 k-points) to 28 s (16 atoms, 112 k-points, spin-polarised, light settings) on 16 vCPUs (AMD EPYC), summing to 1.9 min.", "r²SCAN relaxation (8 atoms, 270 k-points, 7 steps): 19 s on 16 vCPUs (AMD EPYC).", "r²SCAN single point with band energies (8 atoms, 320 k-points, bands at 408 k-points): 19 s on 16 vCPUs (AMD EPYC).", "Together these used 54 vCPU-minutes."]}}